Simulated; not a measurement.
{"material": "amorphous SiO₂/largely crystalline HfO₂ with an oxide layer of 75% Sn and 25% Y", "family": "dipole layers between amorphous silica and largely crystalline hafnia", "design": {"dopant": "Sn", "codopant": "Y", "share": 25}, "added_cations_1e14_per_cm2": {"Sn": 5.44, "Y": 1.81}, "method": "Learned potentials made this structure. NEP89 quenched the two films, and PET-MAD relaxed them, and then, with every mass set to 25 u, melted the middle of the stack at 5000 K, held it at 3200 K for 4.5 ps, cooled it to 1400 K in 9 ps and then to 100 K, and relaxed it. r²SCAN at 500 eV (PAW, Γ point, dipole correction) then relaxed it for up to 12 steps, towards 0.12 eV/Å. Atoms tagged 0 stayed where the potentials put them, and those tagged 2 moved as one body. The undoped stacks' and crystalline oxides' values were calculated beforehand in the DFT code, with the same PAW files. A threshold shift is the vacuum step of a blank, which is the same stack with a layer of HfO₂, less this stack's.", "check_against_measurements": "This method missed its check: for six elements, differences between mean shifts were 0.32 V off, where 0.25 was allowed and predicting no change gives 0.44. That supports a large change's direction, and not its size. The other quantities are unchecked. No measured shift was compared for Sn. Measured with Y alone, in other stacks: −0.14 V for 0.1 nm of its oxide, and −0.22 V for 0.7 nm (Zheng et al., IEEE Transactions on Electron Devices, 2022).", "limits": "There is no silicon channel, gate metal or fixed charge, and the layer was put at the interface by hand. The potentials have no explicit long-range electrostatics. PET-MAD's energies favour large dipoles more than r²SCAN's do, so it probably exaggerates differences between layers. The slab's free faces can set its gap. The melt's height is fixed by an assumed volume for each oxide, which the added thickness mostly repeats.", "note": "This is one small glass. Its step scatters from glass to glass by 0.6 to 1.2 V, depending on the layer, so only the mean of many is a prediction. A state's shares are as the DFT code divides it among the atoms, and another division would give other shares.", "zero_of_the_shifts": "The blank only adds HfO₂ to HfO₂, which should shift nothing, yet its vacuum step lies 0.26 ± 0.05 V from that of the stack with no layer, for an unknown cause. So the zero of these shifts is unsure by about that much, and those from the blank were mostly more negative than the measured ones. This layer's mean shift is negative from the blank and positive from the stack with no layer, so the calculation doesn't show which way it moves a threshold.", "threshold_shift_of_all_cells_V": {"mean": -0.056, "standard_error": 0.067, "cells": 123, "mean_from_the_stack_with_no_layer": 0.187}, "r2SCAN": {"vacuum_step_hafnia_less_silica_eV": -1.595, "slab_gap_eV": 2.969, "highest_filled_state_shares": {"O": 0.95, "Si": 0.01, "Hf": 0.01, "Sn": 0.01, "Y": 0.01}, "lowest_empty_state_shares": {"O": 0.6, "Si": 0.04, "Hf": 0.02, "Sn": 0.33, "Y": 0.01}, "threshold_shift_V": 0.299, "largest_force_left_eV_per_angstrom": 0.446, "dopants": {"Sn": {"effective_coordination_number": 4.72, "oxygen_bond_angstrom": 2.006, "share_of_its_oxygens_on_Si": 0.57, "share_of_its_oxygens_on_Hf": 0.35}, "Y": {"effective_coordination_number": 5.72, "oxygen_bond_angstrom": 2.294, "share_of_its_oxygens_on_Si": 0.31, "share_of_its_oxygens_on_Hf": 0.85}}, "Si_O_Si_bridges": 40, "oxygens_on_one_Si": 16, "O_O_bonds": 0}, "structure_from_the_learned_potentials": {"cell_angstrom": [10.5, 10.5, 29.0], "elements": "O O Si O O O O Si O O O Si O O O Si O Si Si O O O O O O O Si O Si Si O O O Si O O Si O Si O Si O O O O Si O O Si O Si O O O O Si O O Si O O Si Si O O Si Si O Si Si O O O O Hf O O O O O O O O O Hf Hf O Hf Hf O O Hf O Hf O O O Hf O Hf Hf O O O O O O Hf Hf O O O Hf Hf O O Hf O Hf O O Hf O O O Hf O O O O Hf Hf O Hf O O O Hf O O O O Hf Hf O Sn O Sn O O Sn O O O O O O Sn O O Sn O Sn Y O O Y", "tags": "10001001100001100100101100100110101011111001100111110011100001001111001122121112221222121112211211212121222122111212121122221221111222112111212111111111111111111111111", "positions_angstrom": [[8.747, 9.81, 8.898], [10.329, 9.98, 5.333], [3.38, 1.358, 6.036], [6.757, 5.049, 8.23], [0.8, 9.441, 9.819], [6.169, 8.656, 5.533], [4.841, 9.188, 7.715], [2.111, 8.735, 13.717], [7.94, 3.546, 12.632], [3.032, 5.545, 5.108], [8.821, 7.913, 5.409], [7.364, 7.682, 6.077], [7.902, 3.769, 6.261], [2.077, 7.308, 10.744], [4.936, 0.044, 12.404], [0.332, 0.782, 6.152], [10.494, 8.426, 7.442], [3.992, 2.148, 9.13], [10.331, 9.633, 8.531], [9.469, 2.91, 8.257], [8.913, 5.076, 9.967], [4.723, 3.605, 8.858], [5.754, 5.184, 10.62], [5.053, 1.204, 9.97], [10.488, 4.592, 6.553], [1.016, 7.548, 5.143], [9.854, 3.816, 9.542], [3.54, 8.05, 5.771], [9.413, 3.357, 6.697], [6.329, 7.079, 12.789], [10.112, 6.298, 11.907], [0.295, 0.471, 7.755], [9.589, 2.754, 10.789], [10.304, 8.426, 5.811], [5.896, 5.889, 13.879], [1.853, 0.997, 5.716], [4.51, 6.197, 10.738], [6.28, 8.899, 9.773], [5.603, 1.21, 11.54], [8.013, 4.496, 15.491], [2.076, 8.92, 10.676], [9.912, 2.078, 5.829], [6.963, 6.157, 5.773], [7.152, 3.116, 9.988], [0.785, 4.545, 9.063], [3.625, 4.202, 5.874], [1.872, 6.428, 7.274], [4.976, 7.24, 11.877], [7.729, 8.554, 9.102], [3.481, 9.37, 9.978], [6.12, 4.194, 9.421], [1.964, 9.399, 12.238], [3.558, 1.579, 7.643], [3.666, 2.724, 5.185], [6.634, 8.467, 13.486], [4.743, 8.651, 9.231], [1.197, 9.551, 14.773], [4.324, 0.111, 5.569], [2.386, 6.914, 5.79], [5.187, 4.408, 6.242], [7.48, 7.823, 7.676], [8.114, 5.754, 16.518], [4.714, 9.126, 6.114], [2.556, 3.998, 7.098], [9.448, 6.653, 16.372], [8.809, 6.33, 10.998], [8.011, 2.627, 11.283], [2.772, 2.412, 10.211], [6.7, 4.818, 6.619], [1.29, 4.928, 7.51], [7.586, 6.393, 12.052], [8.614, 7.617, 10.061], [6.458, 5.788, 23.827], [1.208, 8.542, 22.067], [2.805, 3.441, 18.589], [1.2, 5.815, 21.876], [1.59, 4.202, 12.901], [5.507, 8.679, 15.959], [8.211, 4.907, 18.007], [4.712, 8.544, 22.055], [4.71, 0.569, 21.87], [6.458, 0.538, 23.823], [6.589, 7.084, 19.419], [2.956, 5.79, 23.821], [9.961, 9.662, 22.364], [8.206, 1.825, 23.46], [2.939, 4.655, 20.238], [8.207, 7.074, 23.457], [1.333, 0.664, 19.736], [2.969, 2.302, 13.827], [1.286, 4.849, 18.124], [4.708, 1.827, 23.454], [4.707, 3.293, 22.065], [4.838, 0.619, 19.725], [6.532, 4.648, 20.214], [9.958, 8.227, 23.892], [1.897, 7.608, 17.017], [8.093, 0.457, 19.592], [6.456, 8.23, 23.879], [4.737, 5.952, 19.65], [4.708, 7.079, 23.449], [6.458, 1.885, 20.103], [6.456, 2.979, 23.888], [0.948, 2.328, 18.729], [1.204, 3.29, 22.064], [9.955, 5.785, 23.827], [8.214, 8.539, 22.067], [0.894, 6.47, 15.786], [9.953, 4.409, 22.357], [9.954, 2.977, 23.885], [2.787, 7.128, 19.826], [9.916, 4.655, 20.253], [8.341, 6.046, 19.817], [2.954, 4.41, 22.357], [9.987, 10.374, 20.105], [2.961, 8.229, 23.878], [2.985, 8.533, 18.433], [9.961, 0.537, 23.836], [1.929, 3.594, 15.002], [2.714, 5.432, 15.381], [2.955, 2.978, 23.884], [2.961, 9.662, 22.353], [8.213, 0.563, 21.879], [4.709, 5.814, 21.872], [9.957, 7.144, 19.549], [1.206, 1.826, 23.456], [2.962, 0.538, 23.821], [1.379, 7.212, 13.792], [4.461, 7.108, 17.93], [6.445, 9.868, 20.287], [6.608, 3.244, 18.7], [6.458, 4.41, 22.359], [8.204, 3.286, 22.064], [1.205, 7.076, 23.456], [3.008, 2.788, 16.622], [7.781, 9.734, 18.068], [8.205, 5.813, 21.875], [1.043, 5.965, 19.792], [5.348, 1.825, 17.878], [2.913, 9.84, 20.198], [1.203, 0.567, 21.875], [8.356, 2.171, 18.39], [6.464, 9.662, 22.354], [6.317, 8.46, 17.791], [3.658, 0.251, 15.671], [1.737, 0.44, 16.053], [3.646, 8.416, 14.147], [4.77, 1.898, 15.941], [1.697, 10.213, 17.919], [4.411, 7.038, 9.345], [5.287, 9.76, 14.247], [6.779, 6.631, 16.652], [4.698, 9.647, 18.333], [0.607, 2.018, 15.816], [4.738, 4.381, 18.378], [6.136, 0.99, 14.851], [3.32, 5.188, 11.333], [1.506, 6.012, 12.089], [5.29, 3.744, 15.348], [0.282, 4.547, 15.619], [3.175, 3.13, 12.025], [5.162, 2.728, 12.134], [6.711, 4.029, 14.037], [4.625, 6.61, 15.695], [3.19, 1.856, 19.754], [7.261, 1.212, 11.6], [10.043, 3.362, 17.445]]}, "structure_after_r2SCAN": {"cell_angstrom": [10.5, 10.5, 29.0], "elements": "O O Si O O O O Si O O O Si O O O Si O Si Si O O O O O O O Si O Si Si O O O Si O O Si O Si O Si O O O O Si O O Si O Si O O O O Si O O Si O O Si Si O O Si Si O Si Si O O O O Hf O O O O O O O O O Hf Hf O Hf Hf O O Hf O Hf O O O Hf O Hf Hf O O O O O O Hf Hf O O O Hf Hf O O Hf O Hf O O Hf O O O Hf O O O O Hf Hf O Hf O O O Hf O O O O Hf Hf O Sn O Sn O O Sn O O O O O O Sn O O Sn O Sn Y O O Y", "tags": "10001001100001100100101100100110101011111001100111110011100001001111001122121112221222121112211211212121222122111212121122221221111222112111212111111111111111111111111", "positions_angstrom": [[8.757, 9.786, 8.918], [10.329, 9.98, 5.333], [3.38, 1.358, 6.036], [6.757, 5.049, 8.23], [0.796, 9.443, 9.806], [6.169, 8.656, 5.533], [4.841, 9.188, 7.715], [2.221, 8.8, 13.618], [8.024, 3.511, 12.586], [3.032, 5.545, 5.108], [8.821, 7.913, 5.409], [7.364, 7.682, 6.077], [7.902, 3.769, 6.261], [2.076, 7.31, 10.678], [4.955, 0.111, 12.229], [0.332, 0.782, 6.152], [10.494, 8.426, 7.442], [4.036, 2.12, 9.092], [10.331, 9.633, 8.531], [9.469, 2.91, 8.257], [8.967, 5.075, 9.99], [4.723, 3.605, 8.858], [5.828, 5.206, 10.593], [5.157, 1.14, 9.777], [10.488, 4.592, 6.553], [1.016, 7.548, 5.143], [9.888, 3.807, 9.537], [3.54, 8.05, 5.771], [9.413, 3.357, 6.697], [6.371, 7.18, 12.73], [10.151, 6.326, 11.926], [0.295, 0.471, 7.755], [9.656, 2.73, 10.764], [10.304, 8.426, 5.811], [5.841, 6.058, 13.852], [1.853, 0.997, 5.716], [4.598, 6.232, 10.671], [6.287, 8.928, 9.768], [5.698, 1.213, 11.343], [8.483, 5.245, 15.017], [2.09, 8.921, 10.616], [9.912, 2.078, 5.829], [6.963, 6.157, 5.773], [7.228, 3.124, 9.935], [0.813, 4.535, 9.061], [3.625, 4.202, 5.874], [1.872, 6.428, 7.274], [5.072, 7.323, 11.756], [7.725, 8.545, 9.107], [3.49, 9.371, 9.929], [6.144, 4.169, 9.412], [2.015, 9.448, 12.151], [3.558, 1.579, 7.643], [3.666, 2.724, 5.185], [6.736, 8.588, 13.331], [4.764, 8.662, 9.217], [1.292, 9.656, 14.635], [4.324, 0.111, 5.569], [2.386, 6.914, 5.79], [5.187, 4.408, 6.242], [7.48, 7.823, 7.676], [8.505, 6.26, 16.27], [4.714, 9.126, 6.114], [2.556, 3.998, 7.098], [9.894, 7.086, 16.308], [8.836, 6.308, 11.031], [8.072, 2.606, 11.236], [2.839, 2.353, 10.202], [6.7, 4.818, 6.619], [1.29, 4.928, 7.51], [7.631, 6.306, 12.153], [8.53, 7.587, 10.12], [6.765, 6.167, 23.549], [1.515, 8.921, 21.789], [3.109, 3.8, 18.33], [1.507, 6.193, 21.597], [1.676, 4.163, 12.751], [5.65, 8.995, 15.819], [8.511, 5.259, 17.668], [5.019, 8.923, 21.777], [5.018, 0.948, 21.592], [6.766, 0.917, 23.545], [6.947, 7.473, 19.232], [3.263, 6.168, 23.543], [10.268, 10.041, 22.086], [8.513, 2.204, 23.182], [3.22, 5.044, 19.957], [8.514, 7.453, 23.179], [1.63, 1.047, 19.483], [3.548, 2.698, 13.823], [1.609, 5.382, 17.762], [5.015, 2.206, 23.176], [5.014, 3.671, 21.786], [5.139, 1.023, 19.45], [6.828, 4.988, 19.882], [10.265, 8.606, 23.614], [2.588, 7.943, 16.587], [8.383, 0.85, 19.301], [6.763, 8.608, 23.601], [5.094, 6.278, 19.422], [5.015, 7.458, 23.17], [6.753, 2.291, 19.761], [6.763, 3.358, 23.61], [1.248, 2.749, 18.507], [1.511, 3.668, 21.786], [10.262, 6.164, 23.549], [8.521, 8.918, 21.788], [1.292, 6.602, 15.865], [10.26, 4.788, 22.079], [10.262, 3.356, 23.606], [3.009, 7.543, 19.565], [10.236, 4.993, 19.952], [8.634, 6.365, 19.527], [3.262, 4.789, 22.079], [10.28, 10.786, 19.836], [3.268, 8.607, 23.6], [3.335, 8.924, 18.2], [10.268, 0.915, 23.558], [2.117, 3.783, 14.825], [2.998, 5.553, 15.189], [3.262, 3.357, 23.606], [3.268, 10.04, 22.075], [8.52, 0.942, 21.601], [5.016, 6.193, 21.593], [10.237, 7.495, 19.277], [1.513, 2.204, 23.178], [3.269, 0.916, 23.543], [1.558, 7.264, 13.727], [4.849, 7.486, 17.83], [6.762, 10.259, 20.005], [6.824, 3.579, 18.266], [6.765, 4.789, 22.08], [8.511, 3.664, 21.786], [1.512, 7.455, 23.178], [3.273, 3.103, 16.419], [8.119, 10.132, 17.781], [8.512, 6.192, 21.597], [1.333, 6.36, 19.546], [5.52, 2.129, 17.617], [3.217, 10.245, 19.941], [1.51, 0.946, 21.597], [8.593, 2.519, 18.029], [6.772, 10.04, 22.075], [6.652, 8.843, 17.589], [3.783, 0.498, 15.461], [1.87, 0.566, 15.831], [3.782, 8.577, 14.007], [4.949, 2.159, 15.622], [1.896, 10.468, 17.725], [4.452, 7.041, 9.278], [5.411, 9.938, 14.065], [7.196, 7.147, 16.459], [5.014, 10.027, 18.115], [0.857, 2.214, 15.624], [4.994, 4.773, 18.088], [6.273, 1.139, 14.599], [3.411, 5.261, 11.301], [1.55, 6.045, 12.064], [6.127, 3.824, 15.59], [0.499, 4.764, 15.451], [3.377, 3.24, 11.887], [5.301, 2.757, 11.802], [7.057, 4.444, 13.955], [4.682, 7.006, 15.643], [3.474, 2.247, 19.508], [7.347, 1.167, 11.472], [10.284, 3.672, 17.252]]}, "run_times": ["melt and quench of 2 cells with the learned potential PET-MAD, 64 runs (167 atoms): 2,192 to 5,399 s each on 4 vCPUs (AMD EPYC, Intel Xeon).", "r²SCAN relaxation, 127 runs (167 atoms): 117 to 1,279 s each on 16 vCPUs (AMD EPYC, Intel Xeon).", "HSE06 single point, 4 runs (167 atoms): 496 to 995 s each on 16 vCPUs (AMD EPYC, Intel Xeon)."]}